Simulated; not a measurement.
{"material": "TiNi₂Ga on InGaAs₂(001)", "family": "metallic compounds on III–V and II–VI semiconductors", "design": {"semiconductor": "InGaAs2", "face": "(001)", "contact": "TiNi2Ga"}, "name": "TiNi₂Ga on InGaAs₂(001)", "semiconductor": "InGaAs2", "semiconductor_face": "(001)", "contact": "TiNi2Ga", "contact_structure": "relaxed from COD 1522461", "contact_space_group": "Fm-3m", "spin": "none, so any magnetic order is left out", "terminating_element": null, "segregated_element": null, "method": "Periodic cells of alternating semiconductor and contact, each with two interfaces and its own orientation of the contact, which takes the strain. The learned potential PET-MAD chose each cell's endings and arrangement. Our DFT code then relaxed all but the semiconductor's middle in r²SCAN (PAW, 480 eV). A barrier joins r²SCAN's Fermi level to the bulk's HSE06 band edges through the electrostatic potential in that middle, with spin–orbit coupling in the valence edge. It and the interface energy are means of the cell's two interfaces. The interface energy is against the bulk semiconductor and the strained contact, whose strain energy is the learned potential's, at the chemical potentials given, which are in the middle of any range that is left free, and against the pure element for any added atoms. That with no reservoir has each cell at the potentials that favour it least, of those that the two crystals allow with the difference between the two mixed elements held as given. A relaxation has settled once its forces are under 0.12 eV/Å and the next step promises under 0.03 eV, or once they are under 0.35 eV/Å and two steps have gained under 0.03 eV.", "check_against_measurements": {"summary": "This method failed its comparison with measurements on such contacts. Against 47 published barriers of cleanly laid contacts on III–V crystals, nearly all pure metals and two on an antimony-covered face, it was 0.30 eV off (root mean square), and 0.19 eV too low on average. The difference between two contacts on one crystal was 0.22 eV off, which is worse than the 0.17 eV of predicting none, though the difference between two semiconductors under one metal did beat that. These compounds, the ordered alloys and interface energies are unchecked. So these values are this method's, and aren't known to be a real contact's.", "properties": {}}, "notes": ["arsenic's chemical potential is against its layers as r²SCAN relaxed them, which lie much further apart than in grey arsenic", "every interface is clean and at 0 K; the search lets the outer 3 to 4 Å of each crystal mix, which for a reactive metal can take up most or all of the contact, as that may be only 11 Å thick", "the search is short and can miss the lowest arrangement, and the barriers have no image lowering or band bending", "the k-mesh is shifted to leave out the zone's centre, so states at a band's very edge aren't sampled; a negative barrier means that the Fermi level lies in the band, and its size is rough", "VASP supplied the band edges' small steps from the k-mesh to the true extrema, and the spin–orbit shift", "the two mixed elements' chemical potentials differ as the energies of formation of InAs and GaAs do, or as nearly as the contact allows", "InGaAs₂ is an ordered crystal, which stands for the alloy with equal parts"], "caution": "Some of these results are doubtful; see the notes after them.", "electron_barrier_eV": -0.13, "hole_barrier_eV": 0.65, "hse06_band_gap_eV": 0.52, "interface_energy_J_per_m2": 0.83, "interface_energy_with_no_reservoir_J_per_m2": 1.3, "values_are": "means over the cells", "cells_without_a_result": 0, "barrier_standard_error_eV": 0.16, "barrier_standard_error_is": "from the difference between a cell's two interfaces", "chemical_potentials_against_the_elements_eV": {"In": -0.36, "Ga": -0.49, "As": -0.36, "Ti": -0.87, "Ni": -0.44}, "cells": [{"contact_face": "(100)", "contact_strains_percent": [0.7, 0.7], "area_angstrom2": 69.0, "formula": "As36Ga32In16Ni36Ti17", "electron_barrier_eV": -0.12, "hole_barrier_eV": 0.64, "interface_energy_J_per_m2": 0.68, "rough_electron_barriers_at_the_semiconductors_upper_and_lower_faces_from_the_field_in_its_middle_eV": [0.19, -0.44], "k_mesh": [4, 4, 1], "largest_force_eV_per_angstrom": 0.074, "relaxation_settled": true, "thickest_mixed_layer_angstrom": 0.3, "contact_atoms": 69, "contact_atoms_over_3.6_angstrom_from_the_semiconductors": 47, "structure_from_the_learned_potential": {"lattice_angstrom": [[8.308, 0.0, 0.0], [0.0, 8.308, 0.0], [1.882, 2.063, 37.602]], "species": ["Ni", "Ni", "Ni", "Ni", "Ni", "Ni", "Ni", "Ni", "Ga", "Ti", "Ti", "Ga", "Ti", "Ti", "Ga", "Ga", "Ni", "Ni", "Ni", "Ni", "Ni", "Ni", "Ni", "As", "As", "As", "As", "Ti", "In", "In", "In", "As", "As", "As", "As", "In", "Ga", "Ga", "Ga", "Ga", "As", "As", "As", "As", "In", "In", "In", "In", "As", "As", "As", "As", "Ga", "Ga", "Ga", "Ga", "As", "As", "As", "As", "In", "In", "In", "In", "As", "As", "As", "As", "Ga", "Ga", "Ga", "Ga", "As", "As", "As", "As", "In", "In", "In", "In", "As", "As", "As", "As", "Ga", "Ga", "Ga", "Ga", "As", "As", "As", "As", "Ni", "Ni", "Ni", "Ni", "Ni", "Ga", "Ga", "Ga", "Ga", "Ti", "Ti", "Ti", "Ti", "Ni", "Ni", "Ni", "Ni", "Ni", "Ni", "Ni", "Ni", "Ga", "Ga", "Ga", "Ga", "Ti", "Ti", "Ti", "Ti", "Ni", "Ni", "Ni", "Ni", "Ni", "Ni", "Ni", "Ni", "Ga", "Ga", "Ga", "Ga", "Ti", "Ti", "Ti", "Ti"], "cartesian_positions_angstrom": [[2.336, 6.231, -16.005], [2.206, 2.078, -15.94], [4.382, 4.187, -15.937], [4.385, 8.274, -15.938], [6.433, 6.236, -15.925], [8.521, 4.169, -15.901], [8.52, 8.284, -15.903], [6.348, 2.078, -15.882], [8.428, 2.071, -14.548], [2.324, 8.235, -14.521], [2.324, 4.226, -14.52], [4.27, 2.075, -14.555], [6.429, 8.217, -14.489], [6.427, 4.248, -14.491], [8.557, 6.228, -14.437], [4.37, 6.23, -14.361], [8.618, 4.101, -13.185], [8.626, 0.04, -13.185], [2.147, 2.078, -13.246], [6.326, 2.084, -13.243], [4.324, 0.112, -13.028], [4.326, 4.036, -13.024], [2.3, 6.237, -12.903], [6.618, -0.004, -11.884], [6.615, 4.164, -11.88], [2.225, 4.004, -11.748], [2.225, 0.157, -11.748], [8.292, 2.078, -11.529], [4.701, 2.077, -11.252], [6.263, 6.238, -10.224], [2.069, 6.234, -10.203], [7.857, 2.081, -8.808], [4.396, 2.084, -8.608], [4.173, 6.236, -8.669], [8.32, 6.234, -8.633], [2.016, 2.086, -9.525], [-0.028, 0.048, -7.333], [8.279, 4.115, -7.332], [4.19, -0.04, -7.255], [4.191, 4.205, -7.252], [6.251, 8.302, -5.912], [6.25, 4.161, -5.91], [2.07, 0.018, -5.963], [2.07, 4.137, -5.962], [6.231, 6.231, -4.323], [6.231, 2.077, -4.323], [2.077, 6.231, -4.323], [2.077, 2.077, -4.323], [0.0, 6.231, -2.726], [8.308, 2.077, -2.726], [4.154, 6.231, -2.726], [4.154, 2.077, -2.726], [0.0, 0.0, -1.363], [8.308, 4.154, -1.363], [4.154, 0.0, -1.363], [4.154, 4.154, -1.363], [6.231, 8.308, 0.0], [6.231, 4.154, 0.0], [2.077, 0.0, 0.0], [2.077, 4.154, 0.0], [6.231, 6.231, 1.597], [6.231, 2.077, 1.597], [2.077, 6.231, 1.597], [2.077, 2.077, 1.597], [0.0, 6.231, 3.195], [8.308, 2.077, 3.195], [4.154, 6.231, 3.195], [4.154, 2.077, 3.195], [0.0, 0.0, 4.557], [8.308, 4.154, 4.557], [4.154, 0.0, 4.557], [4.154, 4.154, 4.557], [6.23, 8.303, 5.925], [6.226, 4.149, 5.926], [2.079, -0.005, 5.925], [2.083, 4.148, 5.926], [2.092, 6.226, 7.526], [2.092, 2.071, 7.526], [6.21, 2.072, 7.526], [6.212, 6.227, 7.526], [8.305, 2.106, 9.098], [-0.002, 6.184, 9.099], [4.152, 6.228, 9.146], [4.151, 2.062, 9.147], [0.0, 8.299, 10.338], [4.153, 4.144, 10.502], [4.155, 8.297, 10.515], [-0.001, 4.144, 10.537], [6.326, 8.294, 11.903], [1.981, 8.295, 11.904], [6.219, 4.139, 11.913], [2.088, 4.14, 11.913], [4.156, 8.29, 13.1], [6.229, 6.239, 13.152], [2.082, 6.241, 13.151], [2.081, 2.04, 13.152], [6.23, 2.04, 13.154], [-0.001, 2.077, 14.432], [-0.0, 6.192, 14.43], [4.153, 6.179, 14.424], [4.153, 2.087, 14.426], [6.257, 4.136, 14.446], [2.05, 4.138, 14.446], [6.312, 8.292, 14.469], [2.006, 8.292, 14.469], [4.165, 8.287, 15.824], [4.15, 4.136, 15.865], [6.215, 2.07, 15.892], [2.092, 6.204, 15.89], [0.0, 4.137, 15.904], [6.216, 6.201, 15.89], [2.091, 2.074, 15.889], [0.011, 8.291, 15.956], [2.115, 8.291, 17.335], [2.08, 4.137, 17.343], [6.213, 8.289, 17.333], [6.211, 4.135, 17.337], [4.153, 6.218, 17.337], [4.153, 2.054, 17.337], [0.0, 6.216, 17.344], [0.0, 2.059, 17.345], [6.235, 6.21, 18.784], [6.235, 2.067, 18.782], [2.086, 6.217, 18.793], [2.086, 2.062, 18.794], [4.164, 8.291, 18.797], [4.13, 4.136, 18.797], [0.023, 8.293, 18.759], [-0.022, 4.139, 18.762], [0.013, 6.203, 20.231], [0.013, 2.072, 20.23], [4.159, 6.202, 20.223], [4.16, 2.069, 20.224], [2.041, 4.138, 20.224], [2.083, 8.291, 20.231], [6.216, 4.139, 20.216], [6.258, 8.292, 20.214]]}, "structure_relaxed_in_r2scan": {"lattice_angstrom": [[8.308, 0.0, 0.0], [0.0, 8.308, 0.0], [1.884, 2.062, 37.609]], "species": ["Ni", "Ni", "Ni", "Ni", "Ni", "Ni", "Ni", "Ni", "Ga", "Ti", "Ti", "Ga", "Ti", "Ti", "Ga", "Ga", "Ni", "Ni", "Ni", "Ni", "Ni", "Ni", "Ni", "As", "As", "As", "As", "Ti", "In", "In", "In", "As", "As", "As", "As", "In", "Ga", "Ga", "Ga", "Ga", "As", "As", "As", "As", "In", "In", "In", "In", "As", "As", "As", "As", "Ga", "Ga", "Ga", "Ga", "As", "As", "As", "As", "In", "In", "In", "In", "As", "As", "As", "As", "Ga", "Ga", "Ga", "Ga", "As", "As", "As", "As", "In", "In", "In", "In", "As", "As", "As", "As", "Ga", "Ga", "Ga", "Ga", "As", "As", "As", "As", "Ni", "Ni", "Ni", "Ni", "Ni", "Ga", "Ga", "Ga", "Ga", "Ti", "Ti", "Ti", "Ti", "Ni", "Ni", "Ni", "Ni", "Ni", "Ni", "Ni", "Ni", "Ga", "Ga", "Ga", "Ga", "Ti", "Ti", "Ti", "Ti", "Ni", "Ni", "Ni", "Ni", "Ni", "Ni", "Ni", "Ni", "Ga", "Ga", "Ga", "Ga", "Ti", "Ti", "Ti", "Ti"], "cartesian_positions_angstrom": [[2.343, 6.23, -15.989], [2.234, 2.076, -15.957], [4.368, 4.19, -15.9], [4.368, 8.274, -15.901], [6.44, 6.231, -15.957], [8.515, 4.2, -15.891], [8.517, 8.259, -15.891], [6.328, 2.079, -15.935], [8.44, 2.076, -14.599], [2.318, 8.246, -14.525], [2.316, 4.215, -14.525], [4.276, 2.078, -14.551], [6.421, 8.224, -14.508], [6.42, 4.239, -14.507], [8.566, 6.23, -14.44], [4.348, 6.232, -14.369], [8.59, 4.096, -13.185], [8.593, 0.054, -13.186], [2.135, 2.077, -13.261], [6.381, 2.078, -13.299], [4.344, 0.085, -13.005], [4.342, 4.071, -13.004], [2.278, 6.229, -12.87], [6.604, 0.002, -11.883], [6.602, 4.152, -11.882], [2.212, 3.993, -11.768], [2.214, 0.16, -11.769], [8.282, 2.076, -11.554], [4.739, 2.077, -11.292], [6.252, 6.232, -10.266], [2.045, 6.232, -10.211], [7.854, 2.078, -8.786], [4.416, 2.078, -8.63], [4.171, 6.233, -8.673], [8.293, 6.232, -8.622], [2.023, 2.08, -9.55], [-0.021, 0.054, -7.336], [8.287, 4.103, -7.336], [4.189, -0.039, -7.267], [4.189, 4.197, -7.267], [6.252, 8.305, -5.907], [6.251, 4.158, -5.906], [2.073, 0.014, -5.952], [2.072, 4.141, -5.952], [6.231, 6.231, -4.323], [6.231, 2.077, -4.323], [2.077, 6.231, -4.323], [2.077, 2.077, -4.323], [0.0, 6.231, -2.726], [8.308, 2.077, -2.726], [4.154, 6.231, -2.726], [4.154, 2.077, -2.726], [0.0, 0.0, -1.363], [8.308, 4.154, -1.363], [4.154, 0.0, -1.363], [4.154, 4.154, -1.363], [6.231, 8.308, 0.0], [6.231, 4.154, 0.0], [2.077, 0.0, 0.0], [2.077, 4.154, 0.0], [6.231, 6.231, 1.597], [6.231, 2.077, 1.597], [2.077, 6.231, 1.597], [2.077, 2.077, 1.597], [0.0, 6.231, 3.195], [8.308, 2.077, 3.195], [4.154, 6.231, 3.195], [4.154, 2.077, 3.195], [0.0, 0.0, 4.557], [8.308, 4.154, 4.557], [4.154, 0.0, 4.557], [4.154, 4.154, 4.557], [6.23, 8.304, 5.919], [6.225, 4.15, 5.921], [2.078, -0.004, 5.919], [2.083, 4.15, 5.921], [2.094, 6.229, 7.534], [2.094, 2.07, 7.534], [6.214, 2.07, 7.534], [6.214, 6.229, 7.534], [8.308, 2.109, 9.1], [-0.0, 6.182, 9.1], [4.155, 6.227, 9.153], [4.154, 2.062, 9.154], [0.004, 8.299, 10.353], [4.156, 4.144, 10.535], [4.157, 8.298, 10.535], [0.001, 4.144, 10.559], [6.342, 8.294, 11.91], [1.974, 8.295, 11.91], [6.227, 4.141, 11.897], [2.084, 4.142, 11.895], [4.163, 8.294, 13.097], [6.226, 6.233, 13.182], [2.085, 6.233, 13.179], [2.086, 2.049, 13.179], [6.225, 2.047, 13.183], [0.002, 2.076, 14.413], [0.002, 6.202, 14.413], [4.156, 6.183, 14.424], [4.156, 2.093, 14.425], [6.235, 4.139, 14.454], [2.065, 4.14, 14.452], [6.31, 8.293, 14.478], [2.021, 8.294, 14.476], [4.171, 8.291, 15.831], [4.138, 4.138, 15.903], [6.239, 2.077, 15.869], [2.073, 6.199, 15.861], [-0.009, 4.139, 15.919], [6.238, 6.201, 15.868], [2.072, 2.081, 15.862], [0.02, 8.294, 15.964], [2.113, 8.293, 17.328], [2.068, 4.139, 17.35], [6.229, 8.292, 17.322], [6.212, 4.138, 17.338], [4.151, 6.216, 17.322], [4.151, 2.06, 17.322], [0.009, 6.21, 17.33], [0.009, 2.068, 17.33], [6.234, 6.215, 18.732], [6.234, 2.062, 18.732], [2.083, 6.222, 18.773], [2.083, 2.055, 18.773], [4.175, 8.291, 18.767], [4.128, 4.137, 18.783], [0.026, 8.292, 18.766], [-0.029, 4.139, 18.774], [0.004, 6.209, 20.218], [0.004, 2.069, 20.219], [4.165, 6.213, 20.214], [4.165, 2.062, 20.214], [2.05, 4.138, 20.22], [2.1, 8.292, 20.213], [6.21, 4.139, 20.21], [6.258, 8.293, 20.202]]}}, {"contact_face": "(100)", "contact_strains_percent": [0.7, 0.7], "area_angstrom2": 86.3, "formula": "As45Ga45In20Ni40Ti25", "electron_barrier_eV": -0.14, "hole_barrier_eV": 0.66, "interface_energy_J_per_m2": 0.98, "k_mesh": [4, 4, 1], "largest_force_eV_per_angstrom": 0.102, "relaxation_settled": true, "thickest_mixed_layer_angstrom": 0.0, "contact_atoms": 90, "contact_atoms_over_3.6_angstrom_from_the_semiconductors": 68, "structure_from_the_learned_potential": {"lattice_angstrom": [[4.154, 8.308, 0.0], [-8.308, 4.154, 0.0], [0.011, -4.171, 39.378]], "species": ["Ti", "Ga", "Ga", "Ga", "Ga", "Ti", "Ti", "Ti", "Ti", "Ga", "Ni", "Ni", "Ni", "Ni", "Ni", "Ni", "Ni", "Ni", "Ni", "Ni", "Ga", "Ti", "Ga", "Ga", "Ga", "Ga", "Ti", "Ti", "Ti", "Ti", "As", "As", "As", "As", "As", "In", "In", "In", "In", "In", "As", "As", "As", "As", "As", "Ga", "Ga", "Ga", "Ga", "Ga", "As", "As", "As", "As", "As", "In", "In", "In", "In", "In", "As", "As", "As", "As", "As", "Ga", "Ga", "Ga", "Ga", "Ga", "As", "As", "As", "As", "As", "In", "In", "In", "In", "In", "As", "As", "As", "As", "As", "Ga", "Ga", "Ga", "Ga", "Ga", "As", "As", "As", "As", "As", "In", "In", "In", "In", "In", "As", "As", "As", "As", "As", "Ga", "Ga", "Ga", "Ga", "Ga", "As", "As", "As", "As", "As", "Ti", "Ti", "Ti", "Ti", "Ga", "Ga", "Ga", "Ga", "Ti", "Ga", "Ni", "Ni", "Ni", "Ni", "Ni", "Ni", "Ni", "Ni", "Ni", "Ni", "Ti", "Ti", "Ga", "Ga", "Ti", "Ga", "Ti", "Ga", "Ga", "Ti", "Ni", "Ni", "Ni", "Ni", "Ni", "Ni", "Ni", "Ni", "Ni", "Ni", "Ga", "Ga", "Ga", "Ga", "Ga", "Ti", "Ti", "Ti", "Ti", "Ti", "Ni", "Ni", "Ni", "Ni", "Ni", "Ni", "Ni", "Ni", "Ni", "Ni"], "cartesian_positions_angstrom": [[-0.002, 6.243, -16.937], [-5.387, 9.948, -16.848], [-2.917, 6.68, -16.848], [-0.461, 3.322, -16.817], [0.466, 9.16, -16.814], [-5.81, 7.011, -16.778], [-2.501, 9.628, -16.777], [-3.366, 3.719, -16.746], [-0.789, 0.455, -16.745], [-6.229, 4.164, -16.758], [1.276, 4.549, -15.52], [-1.278, 7.939, -15.52], [1.723, 7.486, -15.471], [-1.722, 4.989, -15.467], [-4.148, 8.314, -15.338], [-2.072, 2.092, -15.27], [0.716, 1.834, -15.224], [-0.714, 10.652, -15.223], [-4.38, 5.495, -15.255], [-3.931, 11.135, -15.252], [-0.001, 6.242, -14.21], [-6.235, 4.164, -14.059], [-5.734, 7.068, -14.008], [-2.57, 9.572, -14.006], [-0.801, 0.445, -13.925], [-3.355, 3.73, -13.922], [-2.645, 6.686, -13.807], [-0.313, 3.641, -13.74], [0.313, 8.845, -13.738], [2.645, 5.799, -13.805], [-1.681, 8.396, -11.958], [1.679, 4.085, -11.961], [1.994, 8.307, -11.896], [-1.995, 4.168, -11.893], [-6.231, 4.158, -11.7], [-2.084, 6.276, -10.293], [-2.074, 2.084, -10.238], [2.095, 6.202, -10.293], [-6.242, 6.267, -10.213], [-2.059, 10.364, -10.205], [0.005, 6.238, -8.707], [-4.138, 6.278, -8.673], [-4.165, 10.351, -8.669], [-0.01, 2.095, -8.636], [0.017, 10.38, -8.634], [-4.145, 4.168, -7.3], [-4.152, 8.312, -7.259], [-0.003, 0.0, -7.3], [-0.014, 4.165, -7.285], [0.02, 8.309, -7.284], [-6.228, 4.155, -5.943], [2.069, 4.156, -5.927], [2.087, 8.3, -5.926], [-2.08, 4.164, -5.927], [-2.063, 8.307, -5.927], [-2.077, 10.385, -4.323], [-6.231, 6.231, -4.323], [2.077, 6.231, -4.323], [-2.077, 2.077, -4.323], [-2.077, 6.231, -4.323], [-4.154, 2.077, -2.726], [-4.154, 6.231, -2.726], [-4.154, 10.385, -2.726], [0.0, 2.077, -2.726], [0.0, 6.231, -2.726], [-4.154, 4.154, -1.363], [-4.154, 8.308, -1.363], [0.0, 0.0, -1.363], [0.0, 4.154, -1.363], [0.0, 8.308, -1.363], [-6.231, 4.154, 0.0], [2.077, 4.154, 0.0], [2.077, 8.308, 0.0], [-2.077, 4.154, 0.0], [-2.077, 8.308, 0.0], [-2.077, 10.385, 1.597], [-6.231, 6.231, 1.597], [2.077, 6.231, 1.597], [-2.077, 2.077, 1.597], [-2.077, 6.231, 1.597], [-4.154, 2.077, 3.195], [-4.154, 6.231, 3.195], [-4.154, 10.385, 3.195], [0.0, 2.077, 3.195], [0.0, 6.231, 3.195], [-4.154, 4.154, 4.557], [-4.154, 8.308, 4.557], [0.0, 0.0, 4.557], [0.0, 4.154, 4.557], [0.0, 8.308, 4.557], [-6.244, 4.145, 5.928], [2.074, 4.138, 5.929], [2.082, 8.314, 5.93], [-2.064, 4.153, 5.928], [-2.077, 8.302, 5.945], [2.076, 6.226, 7.492], [-2.059, 2.086, 7.522], [-6.253, 6.213, 7.521], [-2.052, 6.216, 7.533], [-2.108, 10.389, 7.531], [-4.152, 2.074, 9.078], [-4.162, 6.212, 9.081], [0.046, 6.202, 9.146], [-4.203, 10.391, 9.146], [-0.002, 2.067, 9.194], [-4.16, 4.14, 10.434], [-0.005, 8.313, 10.43], [-4.152, 8.28, 10.434], [4.127, 8.285, 10.54], [0.017, 4.155, 10.543], [-2.076, 8.294, 11.714], [-2.096, 4.047, 11.88], [-6.223, 4.235, 11.886], [1.972, 8.677, 11.949], [-6.128, 7.917, 11.951], [-5.694, 5.917, 13.739], [-2.596, 2.37, 13.742], [3.709, 7.736, 13.822], [0.486, 4.732, 13.834], [-2.485, 5.421, 13.912], [-5.797, 2.882, 13.923], [-4.969, 8.793, 14.02], [0.843, 7.813, 14.026], [-2.066, 8.305, 14.08], [0.009, 2.073, 14.194], [-3.89, 6.921, 15.226], [-0.247, 9.678, 15.233], [-3.405, 10.164, 15.264], [-0.725, 6.442, 15.262], [-4.136, 4.144, 15.27], [2.093, 6.227, 15.362], [-1.232, 3.791, 15.467], [-7.057, 4.513, 15.476], [-6.603, 7.48, 15.533], [2.476, 9.113, 15.535], [-1.623, 11.17, 16.749], [-2.511, 5.435, 16.744], [-2.066, 8.302, 16.771], [-5.375, 5.752, 16.825], [-4.908, 8.719, 16.782], [-2.905, 2.54, 16.824], [0.775, 7.883, 16.786], [0.457, 4.982, 16.855], [3.724, 7.465, 16.859], [0.01, 2.072, 16.945], [2.09, 6.221, 18.259], [-0.396, 9.533, 18.246], [-6.986, 4.484, 18.272], [-1.298, 3.813, 18.27], [-3.733, 7.071, 18.246], [-6.549, 7.514, 18.264], [-0.874, 6.619, 18.237], [-3.262, 9.987, 18.241], [-1.738, 0.787, 18.263], [-4.142, 4.148, 18.288], [0.012, 2.07, 19.694], [-2.522, 5.434, 19.701], [-4.932, 8.759, 19.683], [0.803, 7.841, 19.68], [-5.76, 2.861, 19.703], [-4.552, 11.634, 19.691], [-2.887, 2.477, 19.695], [-5.398, 5.819, 19.695], [0.418, 4.969, 19.692], [-2.066, 8.302, 19.69], [-1.727, 0.757, 21.119], [-4.139, 4.146, 21.122], [-6.558, 7.534, 21.121], [-0.839, 6.635, 21.139], [-3.291, 9.969, 21.138], [2.088, 6.226, 21.104], [-0.388, 9.494, 21.143], [-7.014, 4.482, 21.122], [-1.277, 3.821, 21.126], [-3.744, 7.112, 21.145]]}, "structure_relaxed_in_r2scan": {"lattice_angstrom": [[4.154, 8.308, 0.0], [-8.308, 4.154, 0.0], [0.011, -4.17, 39.385]], "species": ["Ti", "Ga", "Ga", "Ga", "Ga", "Ti", "Ti", "Ti", "Ti", "Ga", "Ni", "Ni", "Ni", "Ni", "Ni", "Ni", "Ni", "Ni", "Ni", "Ni", "Ga", "Ti", "Ga", "Ga", "Ga", "Ga", "Ti", "Ti", "Ti", "Ti", "As", "As", "As", "As", "As", "In", "In", "In", "In", "In", "As", "As", "As", "As", "As", "Ga", "Ga", "Ga", "Ga", "Ga", "As", "As", "As", "As", "As", "In", "In", "In", "In", "In", "As", "As", "As", "As", "As", "Ga", "Ga", "Ga", "Ga", "Ga", "As", "As", "As", "As", "As", "In", "In", "In", "In", "In", "As", "As", "As", "As", "As", "Ga", "Ga", "Ga", "Ga", "Ga", "As", "As", "As", "As", "As", "In", "In", "In", "In", "In", "As", "As", "As", "As", "As", "Ga", "Ga", "Ga", "Ga", "Ga", "As", "As", "As", "As", "As", "Ti", "Ti", "Ti", "Ti", "Ga", "Ga", "Ga", "Ga", "Ti", "Ga", "Ni", "Ni", "Ni", "Ni", "Ni", "Ni", "Ni", "Ni", "Ni", "Ni", "Ti", "Ti", "Ga", "Ga", "Ti", "Ga", "Ti", "Ga", "Ga", "Ti", "Ni", "Ni", "Ni", "Ni", "Ni", "Ni", "Ni", "Ni", "Ni", "Ni", "Ga", "Ga", "Ga", "Ga", "Ga", "Ti", "Ti", "Ti", "Ti", "Ti", "Ni", "Ni", "Ni", "Ni", "Ni", "Ni", "Ni", "Ni", "Ni", "Ni"], "cartesian_positions_angstrom": [[-0.001, 6.241, -16.917], [-5.39, 9.961, -16.851], [-2.917, 6.674, -16.851], [-0.44, 3.342, -16.8], [0.441, 9.14, -16.799], [-5.797, 7.038, -16.784], [-2.511, 9.601, -16.784], [-3.342, 3.704, -16.742], [-0.812, 0.47, -16.741], [-6.231, 4.164, -16.695], [1.284, 4.576, -15.499], [-1.286, 7.91, -15.498], [1.718, 7.445, -15.472], [-1.718, 5.033, -15.471], [-4.152, 8.318, -15.342], [-2.076, 2.088, -15.279], [0.716, 1.844, -15.199], [-0.714, 10.64, -15.199], [-4.389, 5.494, -15.259], [-3.922, 11.141, -15.258], [-0.001, 6.241, -14.152], [-6.233, 4.162, -14.033], [-5.74, 7.069, -14.015], [-2.567, 9.57, -14.013], [-0.809, 0.434, -13.94], [-3.347, 3.741, -13.939], [-2.668, 6.667, -13.794], [-0.3, 3.644, -13.736], [0.299, 8.837, -13.736], [2.666, 5.817, -13.791], [-1.685, 8.415, -11.968], [1.684, 4.061, -11.968], [2.031, 8.319, -11.903], [-2.031, 4.154, -11.901], [-6.229, 4.16, -11.656], [-2.094, 6.282, -10.332], [-2.075, 2.082, -10.244], [2.1, 6.192, -10.332], [-6.236, 6.272, -10.203], [-2.068, 10.357, -10.201], [0.003, 6.235, -8.717], [-4.127, 6.276, -8.657], [-4.178, 10.349, -8.655], [-0.012, 2.096, -8.621], [0.017, 10.374, -8.62], [-4.144, 4.166, -7.302], [-4.152, 8.311, -7.259], [-0.006, -0.004, -7.301], [-0.013, 4.173, -7.292], [0.017, 8.296, -7.292], [-6.229, 4.155, -5.938], [2.067, 4.157, -5.92], [2.084, 8.299, -5.92], [-2.08, 4.164, -5.92], [-2.064, 8.307, -5.92], [-2.077, 10.385, -4.323], [-6.231, 6.231, -4.323], [2.077, 6.231, -4.323], [-2.077, 2.077, -4.323], [-2.077, 6.231, -4.323], [-4.154, 2.077, -2.726], [-4.154, 6.231, -2.726], [-4.154, 10.385, -2.726], [0.0, 2.077, -2.726], [0.0, 6.231, -2.726], [-4.154, 4.154, -1.363], [-4.154, 8.308, -1.363], [0.0, 0.0, -1.363], [0.0, 4.154, -1.363], [0.0, 8.308, -1.363], [-6.231, 4.154, 0.0], [2.077, 4.154, 0.0], [2.077, 8.308, 0.0], [-2.077, 4.154, 0.0], [-2.077, 8.308, 0.0], [-2.077, 10.385, 1.597], [-6.231, 6.231, 1.597], [2.077, 6.231, 1.597], [-2.077, 2.077, 1.597], [-2.077, 6.231, 1.597], [-4.154, 2.077, 3.195], [-4.154, 6.231, 3.195], [-4.154, 10.385, 3.195], [0.0, 2.077, 3.195], [0.0, 6.231, 3.195], [-4.154, 4.154, 4.557], [-4.154, 8.308, 4.557], [0.0, 0.0, 4.557], [0.0, 4.154, 4.557], [0.0, 8.308, 4.557], [-6.244, 4.147, 5.915], [2.073, 4.142, 5.916], [2.082, 8.314, 5.916], [-2.064, 4.155, 5.916], [-2.077, 8.305, 5.935], [2.078, 6.228, 7.498], [-2.045, 2.085, 7.524], [-6.262, 6.215, 7.523], [-2.047, 6.217, 7.536], [-2.106, 10.392, 7.536], [-4.143, 2.078, 9.066], [-4.165, 6.216, 9.065], [0.047, 6.193, 9.14], [-4.199, 10.411, 9.14], [0.001, 2.07, 9.203], [-4.152, 4.147, 10.427], [0.001, 8.312, 10.425], [-4.152, 8.289, 10.423], [4.132, 8.292, 10.58], [0.025, 4.156, 10.578], [-2.076, 8.296, 11.664], [-2.109, 4.088, 11.882], [-6.193, 4.207, 11.884], [1.956, 8.672, 11.953], [-6.103, 7.934, 11.953], [-5.703, 5.936, 13.734], [-2.587, 2.361, 13.736], [3.708, 7.705, 13.818], [0.469, 4.745, 13.82], [-2.474, 5.405, 13.932], [-5.813, 2.894, 13.934], [-4.969, 8.787, 14.03], [0.839, 7.816, 14.031], [-2.068, 8.301, 14.046], [0.01, 2.072, 14.146], [-3.896, 6.922, 15.192], [-0.242, 9.679, 15.195], [-3.398, 10.153, 15.267], [-0.732, 6.453, 15.267], [-4.142, 4.146, 15.277], [2.09, 6.225, 15.357], [-1.194, 3.784, 15.47], [-7.095, 4.514, 15.472], [-6.628, 7.498, 15.514], [2.5, 9.102, 15.514], [-1.607, 11.196, 16.745], [-2.526, 5.41, 16.742], [-2.066, 8.303, 16.703], [-5.393, 5.78, 16.806], [-4.935, 8.73, 16.793], [-2.892, 2.514, 16.805], [0.806, 7.873, 16.793], [0.446, 4.985, 16.86], [3.733, 7.464, 16.862], [0.01, 2.071, 16.923], [2.091, 6.224, 18.263], [-0.433, 9.501, 18.181], [-6.988, 4.522, 18.295], [-1.297, 3.776, 18.292], [-3.697, 7.101, 18.182], [-6.577, 7.51, 18.295], [-0.894, 6.658, 18.166], [-3.238, 9.946, 18.169], [-1.71, 0.786, 18.296], [-4.142, 4.149, 18.25], [0.012, 2.071, 19.696], [-2.512, 5.453, 19.695], [-4.912, 8.75, 19.696], [0.781, 7.854, 19.696], [-5.773, 2.842, 19.694], [-4.538, 11.59, 19.702], [-2.933, 2.467, 19.69], [-5.351, 5.83, 19.69], [0.406, 5.015, 19.702], [-2.065, 8.302, 19.696], [-1.696, 0.763, 21.096], [-4.143, 4.148, 21.128], [-6.59, 7.533, 21.097], [-0.868, 6.666, 21.212], [-3.262, 9.938, 21.212], [2.088, 6.224, 21.142], [-0.423, 9.476, 21.222], [-7.008, 4.507, 21.098], [-1.277, 3.791, 21.098], [-3.709, 7.129, 21.222]]}}], "notes_on_the_results": {"notes": ["at electron barriers under 0.17 eV the Fermi level is inside r²SCAN's own conduction band, whose electrons may hold the barrier up", "the search could add or remove atoms at the chemical potentials given, as if from a reservoir, and the interface energy includes what that gained; had the two crystals been their only source, with pure elements left over or the alloy's proportions shifted, the same cells would give 1.30 J/m², or less if those elements reacted in turn", "along (001) this ordered alloy is a stack of pure planes, and the search tried only three of each face's four endings, so which parent compound's layer meets the contact, and a surplus of up to a plane, may come from that limit or from only a slight preference", "the calculated gap is 0.2 to 0.4 eV narrower than the measured one"]}, "run_times": ["structure search with the learned potential PET-MAD, 3 runs (137 to 175 atoms): 423 to 712 s each on 16 vCPUs (AMD EPYC, Intel Xeon).", "r²SCAN relaxation in our DFT code, 2 runs (137 to 175 atoms): 305 to 906 s each on 16 vCPUs (AMD EPYC, Intel Xeon).", "r²SCAN single point in our DFT code (137 atoms): 1,275 s on 16 vCPUs (AMD EPYC).", "r²SCAN single point in our DFT code (175 atoms): 268 s on 60 vCPUs (AMD EPYC)."]}